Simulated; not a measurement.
{"formula": "Ce3Pd3Bi4", "space_group": "I-43d", "property": "sound speeds, the Debye temperature, and rough estimates of the thermal conductivity", "method": {"name": "Christoffel's equation for sound, starting from the crystal as relaxed in r²SCAN+D4", "program": "dft", "run_in": "r²SCAN+D4", "by_quantity": ["Debye temperature, longitudinal speed of sound, transverse speed of sound: r²SCAN+D4, from the elastic constants"], "in_general": "The elastic constants, from strained cells in the ground state's own method, give the speeds and the Debye temperature. Cahill's model gives the conductivity of a glass, and Slack's formula a rough one for the crystal, with no scattering calculated and the anharmonicity guessed from Poisson's ratio. In our test on 51 measured crystals, with r²SCAN's elastic constants, Slack's was typically off by a factor of 2.6, either way. The ground state's own program gives the stresses. Our own scripts fit the elastic constants to them, and apply the published formulas."}, "structure": {"cell": {"a": 10.063}, "sites": [["Ce", "12a", 0.375, 0, 0.25], ["Pd", "12b", 0.875, 0, 0.25], ["Bi", "16c", 0.0839, 0.0839, 0.0839]], "relaxed_in": "r²SCAN+D4", "starting_structure": "a calculated one from the Materials Project"}, "values": {"longitudinal_sound_speed_of_a_polycrystal_in_km/s": 3.25, "shear_sound_speed_of_a_polycrystal_in_km/s": 1.64, "Debye_mean_of_the_sound_speeds_in_km/s": 1.84, "highest_sound_speed_in_any_direction_in_km/s": 3.25, "lowest_sound_speed_in_any_direction_in_km/s": 1.64, "acoustic_impedance_of_a_polycrystal_in_MRayl": 33.4, "Debye_temperature_from_the_elastic_constants_in_K": 186, "least_lattice_thermal_conductivity_at_300_K_by_Cahill's_model_in_W/(m_K)": 0.41, "lattice_thermal_conductivity_at_300_K_by_Slack's_formula_in_W/(m_K)": null}, "notes_on_the_results": {"notes": ["Sound, from the elastic constants by the DFT code's r²SCAN+D4: in a polycrystal 3.25 km/s lengthwise and 1.64 in shear, from a bulk modulus of 71.5 GPa, a shear modulus of 27.7 GPa and a density of 10.27 g/cm³. Its acoustic impedance is 33.4 MRayl.", "The three waves' speeds in km/s are 3.25, 1.64 and 1.64 along a. Over all directions they range from 1.64 to 3.25.", "Debye temperature: 186 K, from a mean speed of 1.84 km/s, which is over the single crystal's directions and weights the slowest waves most.", "Cahill's model gives 0.41 W/(m K) at 300 K for the conductivity that its lattice would have as a glass, which is roughly the least that it could have.", "In r²SCAN+D4 it is a metal, whose electrons carry and scatter heat, so Slack's estimate is left out.", "A scan of these strained cells with the program dftd4 found no sharp step in D4."]}, "run_times": {"this_calculation": ["r²SCAN+D4 relaxation in a fixed cell for the elastic constants, with its SCF unconverged, 13 runs (20 atoms, 6×6×6 k-mesh, spin-polarised): 27 to 85 min each on 16 vCPUs, summing to 11 h.", "r²SCAN+D4 relaxation in a fixed cell for the elastic constants, 13 runs (20 atoms, 6×6×6 k-mesh, spin-polarised): from 58 min to 4.4 h (both of those: 4 steps) on 16 vCPUs, summing to 24 h.", "dftd4, D4 dispersion coefficients under strain (20 atoms): 2 s on 4 vCPUs (AMD EPYC).", "Together these used 565 vCPU-hours."]}}